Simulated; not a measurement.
{"formula": "Rb2GdYS4", "space_group": "P-3m1", "property": "relaxed structure and formation energy", "method": {"name": "r²SCAN+rVV10", "program": "dft"}, "notes": ["A learned potential took the relaxation's first steps, and DFT finished it. No distortion of lower symmetry was looked for, except any that an order of spins or orbitals brings, so the crystal may be unstable against one.", "The hull is built from a list of measured and predicted phases of these elements, in the same method. Most of those were relaxed by a learned potential and then loosely by DFT, which in a few left the potential's cell as it was.", "In our tests the cohesive energies of 22 transition metals missed by 0.4 eV per atom on average, and a compound carries its elements' errors in proportion.", "A label such as S1 counts that element's sites, in the structure's order.", "Our list of phases has no other structure of this formula, so none was compared.", "Its gap is called direct or indirect in the zone of the magnetic cell, which is twice as large as the crystal's primitive cell and folds its bands.", "The gap in r²SCAN+rVV10 is typically 20 to 30% too narrow, by our tests.", "r²SCAN+rVV10 can choose the wrong magnetic order, or give one to a crystal that really has none."], "values": {"formation_energy_eV_per_atom": -2.159, "energy_above_hull_meV_per_atom": 1, "cohesive_energy_eV_per_atom": 4.98, "band_gap_eV": 2.68, "gap_is_direct": true, "least_direct_gap_eV": 2.68, "density_g_per_cm3": 4.16, "volume_Å3_per_atom": 27.23, "magnetic_order": "antiferromagnetic", "kind_of_order_is_decided_in_this_method": true, "net_moment_μB_per_formula_unit": 0.0, "dimensions_of_bonding": 3, "is_polar": false, "nearest_neighbours_Å": {"Y–S": 2.77, "Gd–S": 2.78, "Rb–S": 3.3}, "neighbours": {"Rb": "6 S at 3.30 Å [RbS₆ trigonal prism]", "Gd": "6 S at 2.78 Å [GdS₆ octahedron, angles 86 to 94°]", "Y": "6 S at 2.77 Å [YS₆ octahedron, angles 86 to 94°]", "S1": "3 Y at 2.77 Å and 3 Rb at 3.30 Å", "S2": "3 Gd at 2.78 Å and 3 Rb at 3.30 Å"}, "lowest_mixture_of_other_formulas": [{"formula": "RbGdS2", "space_group": "R-3m", "share_of_atoms": 0.5, "formation_energy_eV_per_atom": -2.139, "structure_is_from": "the Materials Project"}, {"formula": "RbYS2", "space_group": "R-3m", "share_of_atoms": 0.5, "formation_energy_eV_per_atom": -2.182, "structure_is_from": "the Materials Project"}], "energy_above_that_mixture_meV_per_atom": 1}, "structure": {"cell": {"a": 4.063, "c": 15.239}, "sites": [["Rb", "2d", "1/3", "2/3", 0.2509], ["Gd", "1a", 0, 0, 0], ["Y", "1b", 0, 0, 0.5], ["S", "2d", "1/3", "2/3", 0.5965], ["S", "2d", "1/3", "2/3", 0.9016]], "relaxed_in": "r²SCAN+rVV10", "before_relaxation": {"source": "a calculated one from the Open Quantum Materials Database", "space_group": "P-3m1", "cell": {"a": 4.089, "c": 15.397}, "sites": [["Rb", "2d", "1/3", "2/3", 0.25], ["Gd", "1a", 0, 0, 0], ["Y", "1b", 0, 0, 0.5], ["S", "2d", "1/3", "2/3", 0.5964], ["S", "2d", "1/3", "2/3", 0.9033]]}}, "notes_on_the_results": {"notes": ["Through its 6 S, Gd shares edges with 6 Gd. Through its 6 S, Y shares edges with 6 Y. That count leaves out Rb.", "The formation energy is relative to bcc Rb, ferromagnetic hcp Gd, hcp Y (ferromagnetic in r²SCAN+rVV10, unlike the real metal; the moments lower that metal by about 40 meV per Y atom) and orthorhombic S₈."], "on_the_method": {"known_error": "On compounds with a large volume per atom in our tests, it missed measured formation enthalpies by 0.06 eV per atom and volumes by 1.7% on average. Its competing phases and elements may have used any of our builds. Put on one zero, their energies agreed within 0.13 meV per atom in nine of ten, but about one magnetic run in fifty ended in another state."}}, "run_times": {"relaxation_and_ground_state": ["The learned potential PET-OMat, first guess at the structure, which DFT may not use (8 atoms): 7 s on 4 vCPUs (Intel Xeon).", "r²SCAN+rVV10 single point, 5 runs (spin-polarised): from 11 s (8 atoms, 72 k-points) to 30 s (8 atoms, 225 k-points) on 4 vCPUs, summing to 1.8 min.", "r²SCAN+rVV10 single point, 5 runs (spin-polarised): from 5 s (16 atoms, 36 k-points, light settings) to 20 s (16 atoms, 150 k-points) on 16 vCPUs, summing to 55 s.", "r²SCAN+rVV10 relaxation (8 atoms, 72 k-points, spin-polarised, 4 steps): 8 s on 16 vCPUs (AMD EPYC).", "r²SCAN+rVV10 single point with band energies, 2 runs (16 atoms, 150 k-points, spin-polarised): 16 s (bands at 19 k-points) and 40 s (bands at 54 k-points) on 16 vCPUs (AMD EPYC).", "Together these used 39 vCPU-minutes."]}}